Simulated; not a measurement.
{"formula": "Na2SO4", "space_group": "Pnma", "property": "spin–orbit splittings at the band edges", "method": {"name": "r²SCAN with spin–orbit coupling", "program": "dft", "known_error": "In our tests on 11 semiconductors with no atom heavier than tellurium, r²SCAN's split-off energies were typically 5% under the measured ones (in Carrier and Wei, arXiv:cond-mat/0403409), while its gaps are usually too narrow, and its spin splittings have had only one test against measurement (Sakano et al., arXiv:1205.3005)."}, "notes": ["The bands, and so the gap, were made self-consistent with spin–orbit coupling, with no atom moved.", "The crystal has an inversion, which with time reversal keeps every level twofold, so no band's spins are split.", "Coordinates of k are in the reciprocal axes of the conventional cell.", "The remaining notes are on the crystal's structure and ground state.", "A real form can lie above another if it is made at high pressure or temperature. DFT can also misrank two forms, as r²SCAN puts rutile above anatase, and hcp Co above bcc.", "The gap in r²SCAN is typically 20 to 30% too narrow, by our tests."], "structure": {"cell": {"a": 9.481, "b": 6.976, "c": 5.217}, "sites": [["Na", "4a", 0, 0, 0], ["Na", "4c", 0.1436, 0.25, 0.4823], ["S", "4c", 0.3207, 0.25, 0.9892], ["O", "4c", 0.1639, 0.25, 0.9685], ["O", "4c", 0.3641, 0.25, 0.2631], ["O", "8d", 0.1231, 0.5773, 0.3616]], "relaxed_in": "r²SCAN", "starting_structure": "a calculated one from the Materials Project"}, "values": {"r²SCAN_gap_without_the_coupling_eV": 6.05, "r²SCAN_gap_with_the_coupling_eV": 6.05, "valence_top_at": "near k = (0, 0, 0.42)", "conduction_bottom_at": "Γ", "valence_spin_splitting_meV": 0, "valence_spin_splitting_coefficient_α_eV_Å": 0, "conduction_spin_splitting_meV": 0, "conduction_spin_splitting_coefficient_α_eV_Å": 0}, "ground_state": {"method": "r²SCAN", "program": "dft", "energy_above_hull_meV_per_atom": 6, "magnetic_order": "none"}, "notes_on_the_results": {"notes": ["Without the coupling, neither edge is a threefold level that lies clear of the other bands, so no split-off energy is given.", "The remaining notes are on the crystal's structure and ground state.", "The crystal lies 6 meV per atom above another structure of this formula, a measured one (COD 9004092) in space group Fddd."]}, "run_times": {"this_property": ["r²SCAN+SOC single point with band energies (28 atoms, 36 k-points, with a search for the band edges over many further k-points): 18 s on 16 vCPUs (AMD EPYC)."]}}